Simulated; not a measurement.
{"formula": "RbOsNbO6", "space_group": "Cm", "property": "refractive index and optical absorption", "method": {"name": "r²SCAN by independent particles, moved to HSE06's gap, without excitons, local fields, phonons or spin–orbit coupling", "program": "dft", "known_error": "We have no test on magnets, and in our tests on 54 other crystals with direct gaps over 1.2 eV, it missed the refractive index measured below the gap by 3% on average."}, "notes": ["Spin–orbit coupling, which is left out, may change the gap and this spectrum.", "The onsets share the error of HSE06's gap. In our one test on a magnet of a 4d or 5d metal HSE06's gap was about 2 eV wider than the measured one, and in 44 magnetic insulators of 3d metals it missed by 0.7 eV on average.", "Coordinates of k are in the reciprocal axes of the conventional cell.", "The remaining notes are on the crystal's structure and ground state.", "The magnetic orders were compared without spin–orbit coupling, which is strong on Os, and can change which is lowest.", "r²SCAN can choose the wrong magnetic order, or give one to a crystal that really has none."], "caution": "Some of these results are doubtful; see the notes after them.", "values": {"refractive_index_at_long_wavelengths": 2.58, "electronic_permittivity": 6.7, "refractive_index_at_589_nm": 3.6, "refractive_index_at_589_nm_by_polarisation": {"along b": 2.58, "nearly perpendicular to the bc plane": 2.61, "at 4° from c": 5.6}, "birefringence_at_long_wavelengths": 0.531, "birefringence_at_589_nm": 3.018, "abbe_number": null, "onset_of_direct_absorption_at_1_per_μm_eV": 1.41, "onset_above_band_gap_eV": 0.15, "onset_of_direct_absorption_at_10_per_μm_eV": 2.07, "direct_absorption_at_589_nm_per_μm": 14, "efficiency_of_an_ideal_solar_cell_0.5_μm_thick_by_direct_absorption_percent": 28.1}, "structure": {"cell": {"a": 12.592, "b": 7.328, "c": 7.232, "beta": 124.55}, "sites": [["Rb", "2a", 0, 0, 0], ["Rb", "2a", 0.2713, 0, 0.7666], ["Os", "2a", 0.6086, 0, 0.326], ["Os", "2a", 0.6327, 0, 0.8508], ["Nb", "4b", 0.3718, 0.2488, 0.3597], ["O", "2a", 0.3061, 0, 0.2612], ["O", "2a", 0.5628, 0, 0.0227], ["O", "2a", 0.6704, 0, 0.6302], ["O", "2a", 0.9307, 0, 0.383], ["O", "4b", 0.2408, 0.319, 0.3978], ["O", "4b", 0.2463, 0.3158, 0.0062], ["O", "4b", 0.4901, 0.1833, 0.2497], ["O", "4b", 0.4955, 0.1809, 0.6567]], "relaxed_in": "r²SCAN", "starting_structure": "a calculated one from the Alexandria database"}, "ground_state": {"method": "r²SCAN", "program": "dft", "energy_above_hull_meV_per_atom": 21, "magnetic_order": "ferrimagnetic"}, "notes_on_the_results": {"notes": ["Every transition is moved up by 1.09 eV, which makes the least direct gap 1.41 eV, as in HSE06. The band gap in HSE06 is 1.26 eV, and without a phonon or the flip of a spin nothing is absorbed between the two.", "The transition across r²SCAN's least direct gap, at a point near k = (1, 0.33, −0.5), is weak: its Kane energy 2|p|²/m is 0.01 eV, as a mean over polarisations. The first transition at that point whose mean Kane energy is 1 eV or more lies 0.81 eV higher.", "The polarisations' onsets lie close together: their spread, from where one reaches 1 per μm to where all do, is 0.03 eV.", "Up to 8 eV, the mean ε₂, smoothed by 0.1 eV, has peaks of 1.6 at 1.6 eV, 11 at 2.3 eV, 7.0 at 4.4 eV and 5.3 at 6.3 eV.", "Light of 589 nm lies above the direct gap, so the index there is the real part of a complex one, which we haven't tested and which can change fast with the wavelength. The mean index doesn't rise from 656 nm to 486, where it is 3.01 and 1.95, so it has no Abbe number.", "The mean indices, the absorption, its onsets and the efficiency are from n and k averaged over the three principal polarisations, whose permittivities are the eigenvalues of the complex tensor. The electronic permittivity is the mean of those eigenvalues in the static limit, and so needn't be the mean index squared. At 589 nm the three polarisations have indices of 2.58, 2.65 and 5.58, and coefficients 4πk/λ of 3.5, 5.5 and 34 per μm. The principal polarisations aren't all linear here, so their indices differ from those of linear ones, which give the birefringence. Where the polarisations differ much, a real film or powder can be far from their mean, depending on its grains' size and orientation.", "Sunlight (AM1.5G) offers 37.2 mA/cm² above the band gap of 1.26 eV, of which a film 500 nm thick on a mirror, with no reflection at its front, absorbs 31.8 by direct transitions. With only the radiative loss of a perfect absorber with that gap, a film's efficiency would be 28.1%. That is as uncertain as the absorption near the edge.", "The shift exceeds the gap that it corrects, so the strength of the absorption near the edge is uncertain. Where that absorption is strong, the index is uncertain too, even at long wavelengths. In a magnet one shift for all transitions is crude, and those within an ion's own shell, which colour many such crystals, are missing. If p, d or f levels of Os form a band edge, spin–orbit coupling mixes them, which can brighten a weak or forbidden transition, though not one that parity forbids.", "HSE06 can hold up moments and open a false gap in a compound of a 4d or 5d metal that is really a metal, as many ruthenates and molybdates are.", "The remaining notes are on the crystal's structure and ground state.", "The crystal's relaxation began in space group Imma with 18 atoms in the primitive cell, and didn't keep that symmetry.", "Its opposed Os moments are equal, as in an antiferromagnet, and it counts as ferrimagnetic only because no symmetry relates their sites.", "Against the structure on which the magnetic orders were first compared, the lowest one's relaxation shifts atoms by up to 0.32 Å.", "Without a U, the gap in r²SCAN of a compound with moments on an open d shell can be several times too narrow."]}, "run_times": {"this_property": ["HSE06 single point with band energies (18 atoms, 3×3×3 k-mesh, bands at 8 k-points, spin-polarised): 89 s on 16 vCPUs (Intel Xeon).", "r²SCAN single point with independent-particle optics (18 atoms, 5×5×5 k-mesh, 152 bands, k·p interpolation between the k-points, spin-polarised): 95 s on 16 vCPUs (Intel Xeon).", "r²SCAN single point with independent-particle optics (18 atoms, 5×5×5 k-mesh, 1 k-point for the optics, 42 empty bands, spin-polarised): 86 s on 16 vCPUs (Intel Xeon).", "Together these used 72 vCPU-minutes."]}}